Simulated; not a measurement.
{"formula": "La6Sb3AsS2", "space_group": "C2/m", "property": "orbital make-up of the electronic states", "method": {"name": "r²SCAN+rVV10, with Löwdin's projections of the states", "program": "our DFT code", "known_error": "In our tests on 61 crystals, our DFT code and VASP agreed within 0.05 eV on a centre and 1 point on a share nine times in ten, but another choice of orbitals often changes a share by 10 to 60% of itself, and typically moves a centre by 0.1 eV, or by 0.3 for an early metal's d and 0.7 for a metal's p."}, "notes": ["Our DFT code projects the states on free atoms' orbitals, made orthogonal by Löwdin's method, and our own script averages over energy, so counts and shares are approximate.", "A shell's centre is the mean energy of the middle 80% of its filled states, over all its element's atoms, and its marks are the means around their 10% and 90% points. Its count includes its share of the bonds, so a formally empty shell has one too.", "Energies are from the Fermi level, and states are counted down to −12 eV, or −17 for La 5d, Sb 5s, Sb 5p, As 4s, As 4p and S 3p. A shell may have gaps between its marks, so its centre is a mean and needn't be a level. Weight in a distant band can pull a mark far out, and the centre too.", "Densities of states are of both spins, and are converged to about 5%, except beside narrow peaks and in dips. Those at the Fermi level are averaged over about 0.1 eV, so beside a steep edge they take in its tail.", "The rest of the states lies in shells that aren't named, such as most elements' outer s, or in no orbital, as between the atoms. Most metals' empty p shells aren't projected on, so their neighbours' counts and shares take in part of that weight.", "The d shell of La is wide enough to take in part of the neighbours' states, so its weight in the filled states and at the Fermi level can be too high.", "The f shell of La is empty in the free atom, so its count is mixed in from other states, and its weight in the filled states and at the Fermi level depends much on the projection.", "These states are calculated without spin–orbit coupling, which would split Sb 5p."], "structure": {"cell": {"a": 19.272, "b": 4.431, "c": 8.833, "beta": 103.16}, "sites": [["La", "4i", 0.1631, 0, 0.5916], ["La", "4i", 0.1703, 0, 0.0729], ["La", "4i", 0.496, 0, 0.2584], ["Sb", "2a", 0, 0, 0], ["Sb", "4i", 0.3331, 0, 0.6686], ["As", "2c", 0, 0, 0.5], ["S", "4i", 0.3323, 0, 0.1655]], "relaxed_in": "r²SCAN+rVV10", "starting_structure": "a calculated one from the Alexandria database"}, "values": {"filled_shells": {"La 5d": {"electrons_per_atom": 2.0, "centre_eV": null, "lower_mark_eV": null, "upper_mark_eV": -0.7}, "La 4f": {"electrons_per_atom": 0.2, "centre_eV": -2.02, "lower_mark_eV": -4.9, "upper_mark_eV": -0.3}, "Sb 5s": {"electrons_per_atom": 1.5, "centre_eV": -9.02, "lower_mark_eV": -9.2, "upper_mark_eV": -8.7}, "Sb 5p": {"electrons_per_atom": 3.7, "centre_eV": -2.19, "lower_mark_eV": -3.1, "upper_mark_eV": -1.5}, "As 4s": {"electrons_per_atom": 1.5, "centre_eV": -10.47, "lower_mark_eV": -10.6, "upper_mark_eV": -10.0}, "As 4p": {"electrons_per_atom": 3.8, "centre_eV": -2.51, "lower_mark_eV": -3.2, "upper_mark_eV": -1.6}, "S 3p": {"electrons_per_atom": 4.6, "centre_eV": -4.38, "lower_mark_eV": -4.7, "upper_mark_eV": -3.5}}, "states_at_the_fermi_level_per_eV_per_atom": 0.37, "mean_states_per_eV_per_atom_in_ranges_from_the_fermi_level": {"−1.5 to 0 eV": 0.22, "−0.3 to 0 eV": 0.3, "0 to 0.3 eV": 0.42, "0 to 1.5 eV": 0.78}, "shares_at_the_fermi_level_percent": {"La 5d": 73, "La 4f": 12, "Sb 5p": 7, "S 3p": 2, "As 4p": 2, "the rest": 4}, "states_at_the_fermi_level_per_eV_per_atom_of_its_element": {"La 5d": 0.54, "La 4f": 0.089, "Sb 5s": 0.001, "Sb 5p": 0.1, "As 4s": 0.003, "As 4p": 0.081, "S 3p": 0.045}}, "ground_state": {"method": "r²SCAN+rVV10", "program": "our DFT code", "energy_above_hull_meV_per_atom": 34, "magnetic_order": "none"}, "notes_on_the_results": {"notes": ["Part of La 5d lies far down, among the s bands, which pull its lower mark down to −7.9 eV, and can pull its centre too, which comes out at −2.87 eV, so neither is given as a value.", "Within 1.5 eV of the Fermi level the density of states, per eV and atom and averaged over about 0.1 eV, is highest (1.84) at the upper end of that range. Within 1.5 eV of the Fermi level it is lowest (0.060) at −0.90 eV."]}, "run_times": {"this_property": ["Our DFT code, r²SCAN+rVV10 single point with density of states (12 atoms, 256 k-points, 1,800-point k-mesh for the density of states): 2.0 min on 16 vCPUs (AMD EPYC)."]}}